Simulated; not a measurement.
{"about": "The threshold displacement energy is the least kinetic energy that one atom of a crystal has to be given for a defect to be left behind. It decides which ions and electrons damage the crystal in plasma etching, ion implantation and electron microscopy, and it depends strongly on the direction of the kick.", "case": "Ge, bonded to 4 Ge, in Ge (diamond structure), kicked in one direction (about 3° off [−1 −1 −1], 69° from pointing at a bonded neighbour)", "series": ["Displacing Ge, bonded to 4 Ge, in Ge (diamond structure), as the kick's direction (indexed in cubic axes) changes", "Displacing an atom A, bonded to 4 A, in crystals A of the diamond structure, with the kick's direction fixed (about 3° off [−1 −1 −1], 69° from pointing at a bonded neighbour), as the crystal changes"], "method": "Born–Oppenheimer molecular dynamics in r²SCAN, in VASP (plane waves to 300 eV, the PAW files Ge, one mean-value k-point, no spin, and Gaussian smearing of 0.1 eV), in a cell of 144 atoms at the lattice constants of r²SCAN. One atom of the relaxed crystal is given the kick, and our own velocity Verlet integrator moves the atoms on VASP's forces. Friction on the half of the atoms that lie farthest from the kick stands in for the rest of the crystal. A trajectory ends once every atom is back on a site of its own element, though not necessarily its first one, or once the damage has stopped changing. What is left is then relaxed, and counts as damage if an atom is still out of place and the cell lies over 0.5 eV above the perfect one. The kick is raised in strides of 20%, or more while no atom gets far, and the first stride that leaves damage is halved. Where an atom first went over 1.8 bonds and came back, at under two thirds of the threshold, the kicks 9.5% on either side are tried too.", "limits": "The nuclei are classical and start at rest, with no thermal or zero-point motion, which would blur the threshold. The electrons stay in their lowest state without spin, so excited states and doping play no part. The cell as a whole is neutral, though a vacancy and an interstitial in it can take opposite charges. Damage counts as lasting if it's still there at the end, however small the barrier to its healing, so much of it may not survive at room temperature. A stronger kick doesn't always leave more damage, and a narrow window of damage can be missed between the kicks that were tried, or below them.", "tests_of_the_method": "The cell's size, the friction and the rules for ending a trajectory were tested without DFT, on 180 thresholds in eight classical models of Si, diamond, SiC, GaN, CdTe, quartz and MgO, against longer runs in cells of about 4,000 atoms with no friction, and with the damage relaxed in both. Of the thresholds for any damage, 60% were the same and 86% within 20%, but 8% differed by over a factor of 1.5, and those for a vacancy and an interstitial did about as well. In the same models a search in steps of 9.5% found a lower window of damage in a tenth of the cases, a median 30% lower. The PAW files' errors at short range are from two free atoms' energy in r²SCAN, in VASP at 400 eV, less that with all electrons, in PySCF. Of 24 relaxed vacancy–interstitial pairs that were drawn at random (in Al2O3, AlN, GaAs, Ge, MgO, Si3N4, SiC, SiGe, SiO2), and run for 0.5 ps at about 250 K, 24 lasted. ", "lab_check": "In tetrahedral semiconductors this method passed its check against measurements. It sets r²SCAN's least threshold for a vacancy and an interstitial, over 10 to 16 directions, against one study's least threshold for each atom, as measured by irradiation with electrons: Si in Si, 10.4 against 12.9 eV (−19%, Loferski and Rappaport, Phys. Rev. 111, 432 (1958)); Ge in Ge, 9.52 against 14.5 eV (−34%, Loferski and Rappaport, Phys. Rev. 111, 432 (1958)); C in diamond, 31.1 against 35 eV (−11%, Phys. Rev. B 14, 3690 (1976)); C in SiC (3C), 18 against 21 eV (−14%, Limoge, C. R. Physique 9, 370 (2008)); As in GaAs, 10.4 against 10 eV (+4%, Barry et al., IEEE Trans. Nucl. Sci. 37, 1726 (1990)); P in InP, 10.4 against 8 eV (+30%, Massarani and Bourgoin, Phys. Rev. B 34, 2470 (1986)); Ga in GaN, 23.7 against 19 eV (+25%, IEEE Trans. Nucl. Sci. (2002)). The median error is 19%, against a pass mark of 25%. Of the 13 pairs whose measured values differ by a factor of 1.5 or more, 11 are in the right order, against a mark of 80%, and the error in their log ratios is 32% of those ratios' size, against a mark of 50%. Our rule for an empty site was changed after InP's first results had been seen. That is 7 of the 14 atoms that were planned, and the rest were left out for their cost and their little use in chips. Indium in InP wasn't among them, as its two measurements disagree (3 to 4 eV, and 6.7), but our 10.4 eV is at least 55% over both, and with 6.7 the pairs' order would just miss its mark. Our damage may be among any element and has to last only a picosecond or less, whereas a measurement is put down to one element, and sees only defects that last far longer.", "crystal_in_r²SCAN": {"name": "Ge (diamond structure)", "axes_in_which_directions_are_indexed_Å": {"a": [5.679, 0.0, 0.0], "b": [0.0, 5.679, 0.0], "c": [0.0, 0.0, 5.679]}, "volume_per_atom_Å³": 22.89, "masses_Da": {"Ge": 72.63}, "shortest_distance_between_the_supercell's_images_Å": 16.6, "the_struck_atom's_bonds_Å": {"Ge": [2.46, 2.46, 2.46, 2.46]}, "the_struck_atom's_Bader_charge": 0.0, "mean_Bader_charges": {"Ge": 0.0}}, "direction": {"name": "about 3° off [−1 −1 −1], 69° from pointing at a bonded neighbour", "unit_vector": [-0.619, -0.555, -0.556], "atoms_near_its_line": [{"element": "Ge", "ahead_Å": 0.7, "aside_Å": 2.36}, {"element": "Ge", "ahead_Å": 0.88, "aside_Å": 2.3}, {"element": "Ge", "ahead_Å": 0.88, "aside_Å": 2.3}, {"element": "Ge", "ahead_Å": 3.33, "aside_Å": 2.24}, {"element": "Ge", "ahead_Å": 3.34, "aside_Å": 2.24}, {"element": "Ge", "ahead_Å": 4.03, "aside_Å": 2.43}, {"element": "Ge", "ahead_Å": 4.03, "aside_Å": 2.43}, {"element": "Ge", "ahead_Å": 4.21, "aside_Å": 2.1}]}, "threshold_displacement_energy_in_r²SCAN": {"for_any_lasting_damage": {"eV": 9.52, "between_eV": [9.09, 9.95]}, "for_a_vacancy_and_an_interstitial": {"eV": 9.52, "between_eV": [9.09, 9.95]}, "about": "Each is the middle of the two kicks that it lies between. The second needs an empty site: one that is left over when as many sites as possible are each given an atom of their own, within 0.8 of their shortest bond, or 0.65 for an atom of another element that has a nearer site. The second is usually sought up to three times the first, or 153 eV. The first also counts switched bonds and swapped atoms, if they cost over 0.5 eV. Either counts damage among any of the crystal's elements, and not only the struck one."}, "kicks_tried_in_r²SCAN": [{"kick_eV": 6.91, "outcome": "no damage: the crystal healed", "farthest_move_of_the_struck_atom_Å": 2.66, "most_kinetic_energy_of_another_atom_eV": 1.8, "fs": 340, "steps": 63, "drift_in_energy_as_percent_of_the_kick": -0.3}, {"kick_eV": 8.29, "outcome": "no damage: the crystal healed", "farthest_move_of_the_struck_atom_Å": 3.15, "most_kinetic_energy_of_another_atom_eV": 2.5, "fs": 550, "steps": 100, "drift_in_energy_as_percent_of_the_kick": 0.0}, {"kick_eV": 9.09, "outcome": "no damage: the crystal healed", "farthest_move_of_the_struck_atom_Å": 3.46, "most_kinetic_energy_of_another_atom_eV": 2.6, "fs": 648, "steps": 120, "drift_in_energy_as_percent_of_the_kick": -0.5}, {"kick_eV": 9.95, "outcome": "damage (empty sites: 1 Ge; atoms between sites or sharing one: 1 Ge)", "farthest_move_of_the_struck_atom_Å": 5.38, "most_kinetic_energy_of_another_atom_eV": 0.2, "stored_energy_eV": 6.01, "fs": 547, "steps": 91, "drift_in_energy_as_percent_of_the_kick": 0.0}], "course_of_the_weakest_damaging_kick_in_r²SCAN": {"kick_eV": 9.95, "columns": ["fs", "the struck atom's distance from its site, Å", "its kinetic energy, eV", "the cell's potential energy, eV"], "rows": [[5.19, 0.27, 9.63, 0.32], [9.67, 0.49, 9.07, 0.88], [11.96, 0.6, 8.75, 1.19], [19.09, 0.93, 7.84, 2.04], [26.62, 1.27, 7.04, 2.77], [40.15, 1.83, 5.68, 4.05], [59.17, 2.49, 3.48, 6.1], [91.11, 3.24, 1.2, 7.5], [134.47, 3.77, 0.27, 8.29], [201.97, 4.38, 0.55, 8.03], [299.47, 5.3, 0.02, 7.75], [449.47, 4.99, 0.07, 7.92]], "highest_potential_energy": {"eV": 8.68, "as_percent_of_the_kick": 87, "fs": 164.5, "the_struck_atom's_distance_from_its_site_Å": 4.0}, "most_kinetic_energy_of_another_atom": {"element": "Ge", "eV": 0.21, "fs": 254.5}, "closest_approaches_Å": {"Ge–Ge": 2.31}, "error_of_the_PAW_files_for_two_free_atoms_that_close_as_percent_of_the_kick": "No two atoms came within the range that was tested."}, "what_it_leaves_in_r²SCAN": {"kick_eV": 9.95, "the_struck_atom_ends": "between sites, 4.8 Å from its start", "empty_sites": [{"element": "Ge", "from_the_struck_atom's_site_Å": 0.0}], "atoms_out_of_place": 1, "those_atoms": [{"atom": "the struck Ge (number 0)", "moved_Å": 4.82, "nearest_site": "Ge", "from_that_site_Å": 2.42, "from_the_nearest_empty_site_or_its_periodic_image_Å": 4.82, "neighbours_Å": [["Ge", 2.58], ["Ge", 2.58], ["Ge", 2.59], ["Ge", 2.67], ["Ge", 2.91], ["Ge", 2.92], ["Ge", 2.93], ["Ge", 2.94]]}], "atoms_that_took_a_like_atom's_site": 0, "stored_energy_eV": 6.01, "stored_as_percent_of_the_kick": 60}, "energies_by_method": {"about": "Single points in VASP, without spin, on the r²SCAN structures from the kick of 9.95 eV, each less the perfect cell's energy in the same method. They show how far the methods agree on the energies behind the threshold, and aren't thresholds themselves.", "potential_energy_of_its_highest_frame": {"r²SCAN": {"eV": 8.68}, "PBEsol": {"eV": 6.91, "percent_over_r²SCAN": -20.4}, "RPBE": {"eV": 7.01, "percent_over_r²SCAN": -19.2}, "HSE06": {"eV": 9.03, "percent_over_r²SCAN": 4.1}, "with_other_settings": {"r²SCAN on four k-points": {"eV": 8.6, "percent_over_r²SCAN": -0.9}}, "the_methods_agree_on_its_sign": true}, "energy_stored_in_the_relaxed_damage": {"r²SCAN": {"eV": 6.01}, "PBEsol": {"eV": 4.45, "percent_over_r²SCAN": -25.9}, "RPBE": {"eV": 4.45, "percent_over_r²SCAN": -26.0}, "HSE06": {"eV": 6.2, "percent_over_r²SCAN": 3.1}, "with_other_settings": {"r²SCAN on four k-points": {"eV": 6.05, "percent_over_r²SCAN": 0.7}}, "the_methods_agree_on_its_sign": true}, "spin": "In r²SCAN, a start from parallel moments on the atoms around the damage finds no lower state with spin."}, "projectiles_from_r²SCAN's_threshold_for_any_damage": {"about": "The least energy with which each could hand a free atom of this element 9.52 eV, in one head-on collision. These aren't a real ion's thresholds: it loses energy on its way in and pushes on several atoms at once, but in a compound can hand on more by way of another element's atom.", "ions_eV": {"H": 176.0, "He": 48.1, "B": 21.1, "F": 14.5, "Ar": 10.4, "As": 9.52, "Xe": 10.4}, "electron_keV": 253.0}, "structures": {"about": "Lengths are in Å, positions are Cartesian, and atoms are counted from 0.", "primitive_cell": {"symbols": ["Ge", "Ge"], "cell": [[0.0, 2.8393, 2.8393], [2.8393, 0.0, 2.8393], [2.8393, 2.8393, 0.0]], "positions": [[4.259, 4.259, 4.259], [5.6786, 5.6786, 5.6786]]}, "struck_atom_of_the_primitive_cell": 0, "supercell_in_primitive_vectors": [[-5, 2, 2], [-2, 5, -1], [-1, -2, -2]], "struck_atom_of_the_supercell": {"number": 0, "starts_at": [12.777, -18.455, -4.259]}, "supercell_after_the_kick_of_9.95_eV": {"symbols": ["Ge", "Ge", "Ge", "Ge", "Ge", "Ge", "Ge", "Ge", "Ge", "Ge", "Ge", "Ge", "Ge", "Ge", "Ge", "Ge", "Ge", "Ge", "Ge", "Ge", "Ge", "Ge", "Ge", "Ge", "Ge", "Ge", "Ge", "Ge", "Ge", "Ge", "Ge", "Ge", "Ge", "Ge", "Ge", "Ge", "Ge", "Ge", "Ge", "Ge", "Ge", "Ge", "Ge", "Ge", "Ge", "Ge", "Ge", "Ge", "Ge", "Ge", "Ge", "Ge", "Ge", "Ge", "Ge", "Ge", "Ge", "Ge", "Ge", "Ge", "Ge", "Ge", "Ge", "Ge", "Ge", "Ge", "Ge", "Ge", "Ge", "Ge", "Ge", "Ge", "Ge", "Ge", "Ge", "Ge", "Ge", "Ge", "Ge", "Ge", "Ge", "Ge", "Ge", "Ge", "Ge", "Ge", "Ge", "Ge", "Ge", "Ge", "Ge", "Ge", "Ge", "Ge", "Ge", "Ge", "Ge", "Ge", "Ge", "Ge", "Ge", "Ge", "Ge", "Ge", "Ge", "Ge", "Ge", "Ge", "Ge", "Ge", "Ge", "Ge", "Ge", "Ge", "Ge", "Ge", "Ge", "Ge", "Ge", "Ge", "Ge", "Ge", "Ge", "Ge", "Ge", "Ge", "Ge", "Ge", "Ge", "Ge", "Ge", "Ge", "Ge", "Ge", "Ge", "Ge", "Ge", "Ge", "Ge", "Ge", "Ge", "Ge", "Ge", "Ge"], "cell": [[11.3572, -8.5179, -8.5179], [11.3572, -8.5179, 8.5179], [-11.3572, -8.5179, -8.5179]], "positions": [[10.0, -21.25, -7.04], [13.86, -17.2, -3.0], [18.36, -15.69, -1.49], [19.8, -14.27, -0.06], [7.07, -12.77, -9.95], [8.5, -11.36, -8.53], [9.93, -12.78, -7.1], [11.35, -11.37, -5.67], [10.07, -15.69, -4.3], [11.36, -14.2, -2.82], [12.78, -12.79, -4.26], [14.19, -11.36, -2.85], [12.81, -15.62, -1.42], [14.2, -14.19, 0.01], [15.61, -12.78, -1.42], [17.03, -11.33, -0.01], [18.49, -9.93, -1.4], [19.92, -8.51, 0.02], [18.41, -12.76, 1.44], [19.85, -11.25, 2.95], [21.44, -9.81, 1.53], [23.12, -8.69, 3.09], [4.13, -9.92, -10.03], [5.59, -8.56, -8.56], [7.07, -9.95, -7.13], [8.49, -8.55, -5.68], [9.95, -7.17, -7.09], [11.47, -5.77, -5.6], [7.14, -12.8, -4.26], [8.5, -11.36, -2.81], [9.92, -9.95, -4.25], [11.35, -8.54, -2.81], [12.88, -7.17, -4.15], [14.24, -5.65, -2.78], [9.94, -12.78, -1.41], [11.35, -11.36, 0.01], [12.78, -9.95, -1.41], [14.2, -8.52, 0.0], [15.64, -7.11, -1.4], [17.06, -5.68, 0.01], [12.78, -12.77, 1.42], [14.2, -11.36, 2.84], [15.62, -9.93, 1.43], [17.03, -8.49, 2.83], [18.5, -7.09, 1.43], [19.94, -5.71, 2.86], [18.41, -9.84, 4.36], [19.97, -8.49, 5.7], [1.43, -9.94, -7.12], [2.84, -8.53, -5.68], [4.26, -7.1, -7.1], [5.67, -5.7, -5.66], [4.29, -9.93, -4.27], [5.69, -8.51, -2.83], [7.13, -7.09, -4.25], [8.56, -5.66, -2.84], [10.08, -4.16, -4.13], [11.77, -2.6, -3.02], [7.06, -9.94, -1.38], [8.5, -8.52, 0.02], [9.94, -7.1, -1.4], [11.36, -5.68, 0.01], [12.74, -4.25, -1.43], [14.2, -2.87, -0.01], [7.08, -12.77, 1.43], [8.5, -11.35, 2.84], [9.93, -9.94, 1.43], [11.36, -8.52, 2.84], [12.78, -7.1, 1.42], [14.2, -5.67, 2.84], [15.63, -4.26, 1.42], [17.06, -2.86, 2.84], [12.78, -9.94, 4.26], [14.21, -8.53, 5.67], [15.61, -7.09, 4.26], [17.06, -5.68, 5.68], [18.49, -7.09, 7.1], [19.87, -5.67, 8.53], [-1.42, -7.09, -7.09], [0.0, -5.67, -5.68], [1.43, -7.09, -4.27], [2.84, -5.68, -2.84], [4.26, -4.25, -4.25], [5.68, -2.85, -2.81], [1.52, -9.84, -1.49], [2.87, -8.47, 0.03], [4.28, -7.08, -1.43], [5.69, -5.67, 0.0], [7.13, -4.25, -1.41], [8.59, -2.82, -0.04], [10.07, -1.46, -1.5], [11.36, 0.02, -0.01], [4.13, -9.98, 1.51], [5.61, -8.53, 2.85], [7.07, -7.11, 1.44], [8.5, -5.69, 2.84], [9.93, -4.27, 1.42], [11.36, -2.83, 2.82], [7.06, -9.95, 4.25], [8.51, -8.54, 5.65], [9.93, -7.11, 4.25], [11.38, -5.7, 5.65], [12.78, -4.24, 4.24], [14.23, -2.84, 5.65], [12.78, -7.12, 7.08], [14.22, -5.72, 8.48], [15.63, -4.26, 7.1], [16.97, -2.83, 8.57], [-1.42, -4.26, -4.26], [0.0, -2.84, -2.84], [-1.42, -7.08, -1.42], [0.0, -5.67, 0.0], [1.42, -4.26, -1.42], [2.84, -2.84, 0.0], [4.26, -1.41, -1.4], [5.71, 0.0, 0.0], [1.38, -7.11, 1.44], [2.84, -5.69, 2.82], [4.27, -4.26, 1.42], [5.7, -2.85, 2.82], [7.14, -1.42, 1.39], [8.51, 0.02, 2.83], [4.13, -7.18, 4.29], [5.6, -5.71, 5.65], [7.07, -4.29, 4.26], [8.5, -2.84, 5.65], [9.93, -1.41, 4.24], [11.34, 0.02, 5.66], [9.94, -4.26, 7.03], [11.46, -2.76, 8.44], [12.91, -4.25, 9.95], [13.83, -2.62, 11.59], [-1.43, -1.43, -1.43], [0.02, -0.03, -0.02], [1.43, -1.43, 1.43], [2.88, -0.03, 2.84], [4.28, 1.42, 1.42], [5.62, 2.89, 2.85], [4.3, -1.44, 4.27], [5.7, 0.0, 5.69], [7.07, 1.45, 4.25], [8.5, 2.85, 5.67], [4.14, 4.35, 4.22], [5.62, 5.69, 5.67]]}}, "run_times": ["r²SCAN relaxation of the crystal's own cell in VASP (2 atoms): 81 s on 16 vCPUs (AMD EPYC).", "r²SCAN relaxation in VASP (144 atoms): 297 s on 32 vCPUs (AMD EPYC).", "a leg of a r²SCAN trajectory in VASP, 7 runs (144 atoms): 279 to 3,668 s each on 32 vCPUs (AMD EPYC, Intel Xeon).", "r²SCAN relaxation after a trajectory, in VASP (144 atoms): 482 s on 32 vCPUs (AMD EPYC).", "single points in VASP (r²SCAN, PBEsol, RPBE), 3 runs (144 atoms): 89 to 201 s each on 32 vCPUs (AMD EPYC, Intel Xeon).", "single point in VASP (r²SCAN), 4 runs (144 atoms): 193 to 275 s each on 32 vCPUs (AMD EPYC, Intel Xeon).", "single points in VASP (r²SCAN, HSE06), 3 runs (144 atoms): 1,159 to 1,633 s each on 32 vCPUs (AMD EPYC, Intel Xeon).", "r²SCAN single point in VASP, with Bader's charges by critic2 (144 atoms): 117 s on 32 vCPUs (AMD EPYC)."]}